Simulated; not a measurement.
{"formula": "Ca2MgZn", "space_group": "Cmcm", "property": "Bader charges", "method": {"name": "r²SCAN, with Bader's analysis of the density", "program": "our DFT code", "known_error": "In our tests on over 100 crystals, our DFT code's and VASP's mean charges of an element differed by 0.01 e in the median, and by about 0.3 e at most, in perchlorates, where our DFT code's match a calculation with all the electrons."}, "notes": ["A Bader charge is not an oxidation state: in a salt it's usually smaller, and in an alloy it also counts how the atoms share the space.", "Our own script averages the atoms' charges, and gives any maximum of the density on a bond between two like atoms of a non-metal or metalloid to those atoms.", "Electrons between the atoms, as in an electride, count as an atom's unless the density has a maximum there."], "structure": {"cell": {"a": 9.544, "b": 7.869, "c": 5.95}, "sites": [["Ca", "8g", 0.1814, 0.3569, 0.25], ["Mg", "4a", 0, 0, 0], ["Zn", "4c", 0, 0.6966, 0.25]], "relaxed_in": "r²SCAN", "starting_structure": "a calculated one from the Alexandria database"}, "values": {"mean_charges_e": {"Ca": 1.23, "Mg": 0.2, "Zn": -2.67}, "mean_basin_volumes_Å3": {"Ca": 18.0, "Mg": 24.7, "Zn": 51.1}}, "ground_state": {"method": "r²SCAN", "program": "our DFT code", "energy_above_hull_meV_per_atom": 11, "magnetic_order": "none"}, "run_times": {"this_property": ["Our DFT code, r²SCAN single point with Bader charges (8 atoms, 420 k-points): 26 s on 4 vCPUs (AMD EPYC)."]}}